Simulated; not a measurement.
{"formula": "Ca2AgUS5", "space_group": "Cmc2_1", "property": "refractive index and optical absorption", "method": {"name": "r²SCAN by independent particles, moved to HSE06's gap, without excitons, local fields, phonons or spin–orbit coupling", "program": "dft", "known_error": "We have no test on magnets, and in our tests on 54 other crystals with direct gaps over 1.2 eV, it missed the refractive index measured below the gap by 3% on average."}, "notes": ["In a magnet one shift for all transitions is crude, and those within an ion's own shell, which colour many such crystals, are missing. With uranium, spin–orbit coupling could lower the edge by anything from almost nothing to about 1.2 eV, and no value from this spectrum is corrected for that. If p, d or f levels of uranium form a band edge, spin–orbit coupling mixes them, which can brighten a weak or forbidden transition, though not one that parity forbids, and can shrink the spread between polarisations. r²SCAN misplaces the f levels of uranium, so the transitions from or to them are unreliable.", "Spin–orbit coupling, which is left out, splits a partly filled f shell, and may change the gap and this spectrum markedly.", "The onsets share the error of HSE06's gap. We have no test on such magnets, and in our tests on four magnetic dioxides of actinides HSE06 missed the measured gap by 0.3 eV on average.", "The remaining notes are on the crystal's structure and ground state.", "A partly filled 5f shell has several states in r²SCAN, and a calculation can end in one that is up to 0.1 eV per atom above the lowest, with another gap and another ranking of the magnetic orders.", "The ground state's moments on uranium are the spins alone, without the orbital moments that spin–orbit coupling brings. The real moments on uranium, and their order, may be quite different, or they may vanish.", "r²SCAN puts the filled 5f levels of uranium too high and the empty ones too low, so the real gap may be much wider than r²SCAN's.", "With spin–orbit coupling a gap in r²SCAN is usually too narrow, so it needn't be nearer the real one than the gap without.", "r²SCAN can choose the wrong magnetic order, or give one to a crystal that really has none."], "caution": "Some of these results are doubtful; see the notes after them.", "structure": {"cell": {"a": 4.016, "b": 16.84, "c": 12.711}, "sites": [["Ag", "4a", 0, 0.0773, 0], ["Ca", "4a", 0, 0.3936, 0.1209], ["Ca", "4a", 0, 0.4266, 0.7915], ["U", "4a", 0, 0.267, 0.4119], ["S", "4a", 0, 0.004, 0.1701], ["S", "4a", 0, 0.1143, 0.4454], ["S", "4a", 0, 0.2283, 0.0478], ["S", "4a", 0, 0.2515, 0.7762], ["S", "4a", 0, 0.4152, 0.3734]], "relaxed_in": "r²SCAN", "starting_structure": "a calculated one from the Alexandria database"}, "values": {"refractive_index_at_long_wavelengths": 2.49, "electronic_permittivity": 6.18, "refractive_index_at_589_nm": 2.78, "refractive_index_at_589_nm_by_polarisation": {"along a": 2.75, "along b": 3.0, "along c": 2.57}, "birefringence_at_long_wavelengths": 0.227, "birefringence_at_589_nm": 0.426, "abbe_number": null, "onset_of_direct_absorption_at_1_per_μm_eV": 2.02, "onset_above_band_gap_eV": 0.24, "onset_of_direct_absorption_at_10_per_μm_eV": 2.66, "direct_absorption_at_589_nm_per_μm": 1.4, "efficiency_of_an_ideal_solar_cell_0.5_μm_thick_by_direct_absorption_percent": 19.8}, "ground_state": {"method": "r²SCAN", "program": "dft", "energy_above_hull_meV_per_atom": 56, "magnetic_order": "antiferromagnetic"}, "notes_on_the_results": {"notes": ["Every transition is moved up by 0.91 eV, which makes the least direct gap 1.84 eV, as in HSE06. The band gap in HSE06 is 1.78 eV, and without phonons nothing is absorbed between the two.", "The transition across r²SCAN's least direct gap is forbidden or nearly so: its Kane energy 2|p|²/m is under 0.01 eV. The first transition at that point whose mean Kane energy is 1 eV or more lies 2.63 eV higher.", "Some polarisation reaches 1 per μm at 1.90 eV, and at 2.33 eV all of them do, a spread of 0.43 eV. By axis, it is first reached at 2.33 eV along a, 1.90 eV along b and 2.29 eV along c.", "Up to 9 eV, the mean ε₂, smoothed by 0.1 eV, has peaks of 4.7 at 3.7 eV and 6.2 at 6.2 eV.", "Light of 589 nm lies above the direct gap, so the index there is the real part of a complex one, which we haven't tested and which can change fast with the wavelength. The mean index rises by 0.2976 from 656 to 486 nm, for an Abbe number of 6.0, which doesn't count, since the crystal absorbs at or near those wavelengths.", "Sunlight (AM1.5G) offers 20.2 mA/cm² above the band gap of 1.78 eV, of which a film 500 nm thick on a mirror, with no reflection at its front, absorbs 14.6 by direct transitions. With only the radiative loss of a perfect absorber with that gap, a film's efficiency would be 19.8%.", "The order of its spins splits polarisations that the given structure makes alike, so the spread of the onsets is unsure, and the birefringence may owe something to that order.", "The remaining notes are on the crystal's structure and ground state.", "Started from a learned potential's guess instead, DFT relaxes the crystal into another form, with space group Cmc2_1 and 25.72 Å³ per atom, which is 12 meV per atom lower, and which the energy above the hull doesn't count.", "The ground state's band edges weren't searched for again with spin–orbit coupling, so its gap with that may be too wide."]}, "run_times": {"this_property": ["HSE06 single point with band energies, 2 runs (36 atoms, 8 k-points, bands at 7 k-points, spin-polarised): 23 to 33 min each on 32 vCPUs (Intel Xeon).", "PBEsol+U single point, 2 runs (36 atoms, 4 k-points, spin-polarised): 58 to 87 s each on 4 vCPUs (Intel Xeon).", "PBEsol+U search for the lowest filling of the orbitals (36 atoms, 4 k-points, spin-polarised, light settings): 2.1 min on 4 vCPUs (Intel Xeon).", "r²SCAN single point with independent-particle optics, 2 runs (36 atoms, 72 k-points, spin-polarised): 10 min (1 k-point for the optics, 141 empty bands) and 98 min (246 empty bands, k·p interpolation between the k-points) on 16 vCPUs (Intel Xeon).", "Together these used 59 vCPU-hours."]}}